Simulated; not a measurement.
{"formula": "BaSr2CaS4", "space_group": "P2/m", "property": "spin–orbit splittings at the band edges", "method": {"name": "r²SCAN with spin–orbit coupling", "program": "dft", "known_error": "In our tests on 11 semiconductors with no atom heavier than tellurium, r²SCAN's split-off energies were typically 5% under the measured ones (in Carrier and Wei, arXiv:cond-mat/0403409), while its gaps are usually too narrow, and its spin splittings have had only one test against measurement (Sakano et al., arXiv:1205.3005)."}, "notes": ["The bands, and so the gap, were made self-consistent with spin–orbit coupling, with no atom moved.", "The crystal has an inversion, which with time reversal keeps every level twofold, so no band's spins are split.", "The remaining notes are on the crystal's structure and ground state.", "The gap in r²SCAN+rVV10 is typically 20 to 30% too narrow, by our tests."], "values": {"r²SCAN_gap_without_the_coupling_eV": 2.7, "r²SCAN_gap_with_the_coupling_eV": 2.66, "valence_top_at": "Γ", "conduction_bottom_at": "Γ", "valence_split_off_energy_eV": 0.13, "valence_spin_splitting_meV": 0, "valence_spin_splitting_coefficient_α_eV_Å": 0, "conduction_spin_splitting_meV": 0, "conduction_spin_splitting_coefficient_α_eV_Å": 0}, "structure": {"cell": {"a": 7.394, "b": 4.269, "c": 7.409, "beta": 109.41}, "sites": [["Ba", "1a", 0, 0, 0], ["Sr", "1e", 0.5, 0.5, 0], ["Sr", "1g", 0.5, 0, 0.5], ["Ca", "1f", 0, 0.5, 0.5], ["S", "2m", 0.2464, 0, 0.737], ["S", "2n", 0.2554, 0.5, 0.2647]], "relaxed_in": "r²SCAN+rVV10", "starting_structure": "a calculated one from the Alexandria database"}, "ground_state": {"method": "r²SCAN+rVV10", "program": "dft", "energy_above_hull_meV_per_atom": 47, "magnetic_order": "none"}, "notes_on_the_results": {"notes": ["Without the coupling, the valence edge at Γ has three levels within 32 meV. With it, the second pair of levels there lies 24 meV lower than the first, and the third 140 meV lower. That fits one threefold level which the crystal field has split, with a split-off energy of 126 meV, though the levels' orbitals weren't examined.", "Without the coupling, the conduction edge isn't a threefold level that lies clear of the other bands, so it gets no split-off energy."]}, "run_times": {"this_property": ["r²SCAN single point, 2 runs (8 atoms): 7 s (48 k-points) and 14 s (168 k-points) on 4 vCPUs (AMD EPYC).", "r²SCAN single point with band energies, 2 runs (8 atoms, 48 k-points): 8 s (bands at 26 k-points) and 14 s (bands at 108 k-points) on 4 vCPUs (AMD EPYC).", "r²SCAN+SOC single point with band energies (8 atoms, 48 k-points, with a search for the band edges over many further k-points): 13 s on 16 vCPUs (AMD EPYC).", "Together these used 6.3 vCPU-minutes."]}}